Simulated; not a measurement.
{"formula": "KMoP2O7", "space_group": "P2_1/c", "property": "relaxed structure and formation energy", "method": {"name": "r²SCAN+U (U = 2.7 eV on Mo)", "program": "dft", "known_error": "On oxides and halides with a U in our tests, it missed measured formation enthalpies by 0.03 eV per atom and volumes by 1% on average. Its competing phases and elements may have used any of our builds. Put on one zero, their energies agreed within 0.13 meV per atom in nine of ten, but about one magnetic run in fifty ended in another state."}, "notes": ["A learned potential took the relaxation's first steps, and DFT finished it. No distortion of lower symmetry was looked for, except any that an order of spins or orbitals brings, so the crystal may be unstable against one.", "The hull is built from a list of measured and predicted phases of these elements, in the same method. Most of those were relaxed by a learned potential and then loosely by DFT, which in a few left the potential's cell as it was.", "The energies of the metals with a U, and of O₂, F₂ and Cl₂, each have a shift that is fitted to measured formation enthalpies.", "A label such as P1 counts that element's sites, in the structure's order.", "The formation energy is relative to bcc K, Mo's fitted energy, black P (measured enthalpies usually start from red P or else from white P, which lies higher) and O₂'s fitted energy.", "Our list of phases has no other structure of this formula, so none was compared.", "Its gap is called direct or indirect in the zone of the magnetic cell, which is twice as large as the crystal's primitive cell and folds its bands.", "The gap in r²SCAN+U may be too narrow, but a U on Mo or W can also open a gap in a crystal that is really a metal.", "r²SCAN+U can choose the wrong magnetic order, or give one to a crystal that really has none."], "values": {"formation_energy_eV_per_atom": -2.481, "energy_above_hull_meV_per_atom": 0, "band_gap_eV": 4.56, "gap_is_direct": true, "least_direct_gap_eV": 4.56, "density_g_per_cm3": 3.3, "volume_Å3_per_atom": 14.14, "magnetic_order": "antiferromagnetic", "kind_of_order_is_decided_in_this_method": true, "net_moment_μB_per_formula_unit": 0.0, "dimensions_of_bonding": 3, "is_polar": false, "nearest_neighbours_Å": {"P–O": 1.49, "Mo–O": 2.07, "K–O": 2.73}, "neighbours": {"K": "10 O at 2.73 to 3.42 Å [1 more O at 3.59 Å]", "Mo": "6 O (1 at 2.07, 1 at 2.11 and 4 at 2.13 Å) [MoO₆ octahedron, angles 86 to 100°]", "P1 and P2": "4 O at 1.49 to 1.62 Å", "O1 and O2": "1 P at 1.52 to 1.53 Å, 1 Mo at 2.11 to 2.13 Å (P–O–Mo 130 to 131°) and 2 K at 2.73 to 2.97 Å", "O3 and O4": "1 P at 1.49 to 1.51 Å, 1 Mo at 2.07 to 2.13 Å (P–O–Mo 157 to 159°) and 1 K at 3.18 to 3.21 Å", "O5": "2 P at 1.61 and 1.62 Å (125° apart)", "O6": "1 P at 1.52 Å, 1 Mo at 2.13 Å (P–O–Mo 137°) and 2 K at 3.11 and 3.32 Å", "O7": "1 P at 1.53 Å, 1 Mo at 2.13 Å (P–O–Mo 125°) and 1 K at 2.78 Å"}, "shortest_distances_of_other_pairs_Å": {"K–P": 3.45, "K–Mo": 3.83}, "lowest_mixture_of_other_formulas": [{"formula": "MoPO4", "space_group": "Cmcm", "share_of_atoms": 0.545, "formation_energy_eV_per_atom": -2.339, "structure_is_by_analogy": true}, {"formula": "KPO3", "space_group": "P2_1/c", "share_of_atoms": 0.455, "formation_energy_eV_per_atom": -2.539, "structure_is_from": "the Materials Project"}], "energy_above_that_mixture_meV_per_atom": -51}, "measured": ["Measured at an unlisted temperature: a = 7.376 Å, b = 10.348 Å, c = 8.351 Å and β = 106.88° (Leclaire et al., Journal of Solid State Chemistry, 1989; COD 1001405). The relaxed volume is 2.0% larger. In the measured cell, the relaxed fractional coordinates put every atom within 0.05 Å of its measured place.", "Measured: volume 13.86 Å³/atom (diffraction).", "Measured: volume 13.87 Å³/atom (diffraction)."], "structure": {"cell": {"a": 7.395, "b": 10.463, "c": 8.411, "beta": 107.02}, "sites": [["K", "4e", 0.1738, 0.1753, 0.0591], ["Mo", "4e", 0.2333, 0.5996, 0.2602], ["P", "4e", 0.1318, 0.6011, 0.8259], ["P", "4e", 0.445, 0.6404, 0.6961], ["O", "4e", 0.0102, 0.0017, 0.2171], ["O", "4e", 0.0728, 0.7317, 0.7462], ["O", "4e", 0.1295, 0.5972, 0.0028], ["O", "4e", 0.3203, 0.6059, 0.5245], ["O", "4e", 0.345, 0.5739, 0.8229], ["O", "4e", 0.3574, 0.0847, 0.761], ["O", "4e", 0.4603, 0.7172, 0.2378]], "relaxed_in": "r²SCAN+U (U = 2.7 eV on Mo)", "before_relaxation": {"source": "a measured one from the Crystallography Open Database", "space_group": "P2_1/c", "cell": {"a": 7.376, "b": 10.348, "c": 8.351, "beta": 106.88}, "sites": [["K", "4e", 0.1774, 0.1766, 0.057], ["Mo", "4e", 0.2337, 0.6002, 0.2601], ["P", "4e", 0.1329, 0.599, 0.8261], ["P", "4e", 0.4447, 0.6397, 0.6942], ["O", "4e", 0.0087, 0.0033, 0.2177], ["O", "4e", 0.0758, 0.7314, 0.7471], ["O", "4e", 0.1345, 0.5946, 0.0046], ["O", "4e", 0.3214, 0.6076, 0.5217], ["O", "4e", 0.3442, 0.5701, 0.8192], ["O", "4e", 0.358, 0.0838, 0.7638], ["O", "4e", 0.4594, 0.7176, 0.2386]]}}, "notes_on_the_results": {"notes": ["Through its 6 O, Mo shares corners with 6 P. Through its 4 O, each P shares corners with 3 Mo and 1 P (P–O–P 125°). That count leaves out K.", "The relaxed crystal is itself among the listed phases, one from the Materials Project, and the Materials Project or the COD lists a sample in its space group.", "Occupations of the d shells' natural orbitals, out of 1 for each spin, with U = 2.7 eV on Mo: Mo, majority 0.99, 0.98 × 2, 0.26, 0.25 and minority 0.23, 0.22, 0.10, 0.08, 0.07."]}, "run_times": {"relaxation_and_ground_state": ["The learned potential PET-MAD, first guess at the structure, which DFT may not use (44 atoms): 18 s on 4 vCPUs (AMD EPYC).", "r²SCAN+U single point, 21 runs (spin-polarised): from 7 s (44 atoms, 12 k-points, light settings) to 1.8 min (44 atoms, 72 k-points) on 16 vCPUs, summing to 9.2 min.", "r²SCAN+U single point (44 atoms, 12 k-points, light settings): 24 s on 4 vCPUs (AMD EPYC).", "r²SCAN+U relaxation (44 atoms, 20 k-points, spin-polarised, 8 steps): 38 s on 16 vCPUs (AMD EPYC).", "r²SCAN+U single point with band energies, 2 runs (88 atoms, 36 k-points, spin-polarised): 1.7 min (bands at 15 k-points) and 3.9 min (bands at 56 k-points) on 16 vCPUs (AMD EPYC).", "Together these used 4.1 vCPU-hours."]}}